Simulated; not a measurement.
{"formula": "NH4MnPO4·H2O", "space_group": "Pmn2_1", "property": "electric field gradients and quadrupole couplings", "method": {"name": "r²SCAN+U+rVV10 (U = 1.7 eV on Mn)", "program": "dft", "known_error": "In our tests on 74 crystals, none a known magnet or with a U, 83 quadrupole couplings lay typically 10% from the measured ones, but small ones can be far off, and in four salts with nearly degenerate d orbitals Fe's Mössbauer splittings were mostly 1.6 to 3 times too large."}, "notes": ["The gradients are for atoms at rest. Vzz is the tensor's principal value of largest size. A coupling is the size of eQVzz/h, for the isotope's tabulated quadrupole moment Q (Stone, IAEA, INDC(NDS)-0833, 2021). A site's number counts its element's sites in the structure's order.", "The gradients are those of the magnetic state, whose order, uneven filling of the orbitals or slight distortion can give a site a gradient or an asymmetry that the structure's symmetry forbids. Where it makes a site's atoms differ, the largest is given. An NQR line leaves out the hyperfine field of that order, which would split it.", "Our tests had no ²H, and no ¹⁴N in a molecule. Where water or a CH₃, NH₃ or NH₄ group turns, a measured coupling is an average, and can be far smaller.", "The remaining notes are on the crystal's structure and ground state.", "In our tests on oxides of divalent Mn or Ni, the gap in r²SCAN with a U was mostly too narrow, by up to 1.8 eV.", "r²SCAN+U+rVV10 can choose the wrong magnetic order, or give one to a crystal that really has none."], "caution": "Some of these results are doubtful; see the notes after them.", "structure": {"cell": {"a": 5.701, "b": 8.806, "c": 4.826}, "sites": [["N", "2a", 0, 0.0271, 0], ["H", "2a", 0, 0.9576, 0.1754], ["H", "2a", 0, 0.9623, 0.8184], ["H", "4b", 0.1358, 0.3013, 0.566], ["H", "4b", 0.1487, 0.0929, 1.004], ["Mn", "2a", 0, 0.4753, 0.1212], ["P", "2a", 0, 0.7005, 0.5533], ["O", "2a", 0, 0.2885, 0.4448], ["O", "2a", 0, 0.6689, 0.8628], ["O", "2a", 0, 0.8728, 0.501], ["O", "4b", 0.2164, 0.6263, 0.4087]], "relaxed_in": "r²SCAN+U+rVV10 (U = 1.7 eV on Mn)", "starting_structure": "a measured one, of the deuterated compound, from the Crystallography Open Database"}, "values": {"sites": {"N": {"Vzz_1e21_V_per_m2": 1.05, "asymmetry": 0.81, "isotope": "14N", "quadrupole_coupling_size_MHz": 0.521, "highest_NQR_line_MHz": 0.496}, "H1": {"Vzz_1e21_V_per_m2": 2.33, "asymmetry": 0.05, "isotope": "2H", "quadrupole_coupling_size_MHz": 0.161, "highest_NQR_line_MHz": 0.123}, "H2": {"Vzz_1e21_V_per_m2": 2.3, "asymmetry": 0.04, "isotope": "2H", "quadrupole_coupling_size_MHz": 0.159, "highest_NQR_line_MHz": 0.121}, "H3": {"Vzz_1e21_V_per_m2": 3.65, "asymmetry": 0.08, "isotope": "2H", "quadrupole_coupling_size_MHz": 0.252, "highest_NQR_line_MHz": 0.194}, "H4": {"Vzz_1e21_V_per_m2": 3.01, "asymmetry": 0.01, "isotope": "2H", "quadrupole_coupling_size_MHz": 0.208, "highest_NQR_line_MHz": 0.157}, "Mn": {"Vzz_1e21_V_per_m2": 0.9, "asymmetry": 0.89, "Vzz_axis": "at 56° to its shortest bond (to O)", "isotope": "55Mn", "quadrupole_coupling_size_MHz": 7.15, "highest_NQR_line_MHz": 1.92}, "P": {"Vzz_1e21_V_per_m2": -1.62, "asymmetry": 0.93}, "O1": {"Vzz_1e21_V_per_m2": -12.6, "asymmetry": 0.85, "isotope": "17O", "quadrupole_coupling_size_MHz": 7.78, "highest_NQR_line_MHz": 2.11}, "O2": {"Vzz_1e21_V_per_m2": 8.49, "asymmetry": 0.11, "isotope": "17O", "quadrupole_coupling_size_MHz": 5.25, "highest_NQR_line_MHz": 1.57}, "O3": {"Vzz_1e21_V_per_m2": 7.5, "asymmetry": 0.05, "isotope": "17O", "quadrupole_coupling_size_MHz": 4.64, "highest_NQR_line_MHz": 1.39}, "O4": {"Vzz_1e21_V_per_m2": 7.93, "asymmetry": 0.27, "isotope": "17O", "quadrupole_coupling_size_MHz": 4.91, "highest_NQR_line_MHz": 1.45}}}, "ground_state": {"method": "r²SCAN+U+rVV10", "program": "dft", "energy_above_hull_meV_per_atom": 0, "magnetic_order": "antiferromagnetic"}, "notes_on_the_results": {"notes": ["By Löwdin's projections, Mn's d orbitals hold 5.21 electrons, and dxy + dx²−y² − (dxz + dyz)/2 − dz² is +0.01, with z along the axis of Vzz. These counts move charge from anions to cations, so they compare only between sites with like neighbours, and to about 0.03 electron. A positive imbalance makes Vzz more positive, but uneven p orbitals, which aren't counted, often outweigh it.", "Where the asymmetry is near 1, Vzz's sign and axis say little."]}, "run_times": {"this_property": ["r²SCAN+U+rVV10 single point with electric field gradients (28 atoms, 180 k-points, spin-polarised): 43 s on 16 vCPUs (AMD EPYC).", "r²SCAN+U+rVV10 single point (28 atoms, 180 k-points, spin-polarised): 67 s on 16 vCPUs (Intel Xeon).", "Together these used 29 vCPU-minutes."]}}